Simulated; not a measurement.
{"formula": "YPdTl", "space_group": "P-62m", "property": "orbital make-up of the electronic states", "method": {"name": "r²SCAN, with Löwdin's projections of the states", "program": "our DFT code", "known_error": "In our tests on 61 crystals, our DFT code and VASP agreed within 0.05 eV on a centre and 1 point on a share nine times in ten, but another choice of orbitals often changes a share by 10 to 60% of itself, and typically moves a centre by 0.1 eV, or by 0.3 for an early metal's d and 0.7 for a metal's p."}, "notes": ["Our DFT code projects the states on free atoms' orbitals, made orthogonal by Löwdin's method, and our own script averages over energy, so counts and shares are approximate.", "A shell's centre is the mean energy of the middle 80% of its filled states, over all its element's atoms, and its marks are the means around their 10% and 90% points. Its count includes its share of the bonds, so a formally empty shell has one too.", "Energies are from the Fermi level, and states are counted down to −12 eV, or −17 for Y 4d, Tl 6s and Tl 6p. A shell may have gaps between its marks, so its centre is a mean and needn't be a level. Weight in a distant band can pull a mark far out, and the centre too.", "Densities of states are of both spins, and are converged to about 5%, except beside narrow peaks and in dips. Those at the Fermi level are averaged over about 0.1 eV, so beside a steep edge they take in its tail.", "The rest of the states lies in shells that aren't named, such as most elements' outer s, or in no orbital, as between the atoms. Most metals' empty p shells aren't projected on, so their neighbours' counts and shares take in part of that weight.", "The d shell of Y is wide enough to take in part of the neighbours' states, so its weight in the filled states and at the Fermi level can be too high.", "These states are calculated without spin–orbit coupling, which would split Tl 6p."], "caution": "The crystal's structure or ground state is in some doubt; see the notes after the results.", "values": {"filled_shells": {"Y 4d": {"electrons_per_atom": 1.9, "centre_eV": -2.29, "lower_mark_eV": -6.3, "upper_mark_eV": -0.2}, "Pd 4d": {"electrons_per_atom": 9.3, "centre_eV": -3.19, "lower_mark_eV": -3.9, "upper_mark_eV": -2.3}, "Tl 6s": {"electrons_per_atom": 1.3, "centre_eV": -7.01, "lower_mark_eV": -8.5, "upper_mark_eV": -2.7}, "Tl 6p": {"electrons_per_atom": 2.2, "centre_eV": -2.24, "lower_mark_eV": -5.2, "upper_mark_eV": -0.3}}, "states_at_the_fermi_level_per_eV_per_atom": 0.75, "mean_states_per_eV_per_atom_in_ranges_from_the_fermi_level": {"−1.5 to 0 eV": 0.52, "−0.3 to 0 eV": 0.71, "0 to 0.3 eV": 0.53, "0 to 1.5 eV": 0.44}, "shares_at_the_fermi_level_percent": {"Y 4d": 47, "Tl 6p": 35, "Pd 4d": 8, "Tl 6s": 1, "the rest": 9}, "states_at_the_fermi_level_per_eV_per_atom_of_its_element": {"Y 4d": 1.05, "Pd 4d": 0.18, "Tl 6s": 0.026, "Tl 6p": 0.78}}, "structure": {"cell": {"a": 7.805, "c": 3.778}, "sites": [["Y", "3f", 0.403, 0, 0], ["Pd", "1a", 0, 0, 0], ["Pd", "2d", "1/3", "2/3", 0.5], ["Tl", "3g", 0.7327, 0, 0.5]], "relaxed_in": "r²SCAN", "starting_structure": "a calculated one from the Materials Project"}, "ground_state": {"method": "r²SCAN", "program": "our DFT code", "energy_above_hull_meV_per_atom": 0, "magnetic_order": "none"}, "notes_on_the_results": {"notes": ["Within 1.5 eV of the Fermi level the density of states, per eV and atom and averaged over about 0.1 eV, is highest (0.80) at −0.05 eV. It stays above half of that from −0.88 to +0.58 eV. Within 1.5 eV of the Fermi level it is lowest (0.25) at −1.45 eV.", "The remaining notes are on the crystal's structure and ground state.", "Learned potentials relaxed some other structures of this formula and put them higher, and DFT didn't calculate them, so one may still be lower."]}, "run_times": {"this_property": ["Our DFT code, r²SCAN single point with density of states (9 atoms, 324 k-points, 1,700-point k-mesh for the density of states): 21 s on 16 vCPUs (AMD EPYC)."]}}